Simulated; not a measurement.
{"formula": "Mg2ZnIn", "space_group": "P4/mmm", "property": "Bader charges", "method": {"name": "r²SCAN, with Bader's analysis of the density", "program": "our DFT code", "known_error": "In our tests on over 100 crystals, our DFT code's and VASP's mean charges of an element differed by 0.01 e in the median, and by about 0.3 e at most, in perchlorates, where our DFT code's match a calculation with all the electrons."}, "notes": ["A Bader charge is not an oxidation state: in a salt it's usually smaller, and in an alloy it also counts how the atoms share the space.", "Our own script averages the atoms' charges, and gives any maximum of the density on a bond between two like atoms of a non-metal or metalloid to those atoms.", "Electrons between the atoms, as in an electride, count as an atom's unless the density has a maximum there."], "values": {"mean_charges_e": {"Mg": 1.48, "Zn": -1.81, "In": -1.16}, "mean_basin_volumes_Å3": {"Mg": 7.3, "Zn": 31.4, "In": 34.6}}, "structure": {"cell": {"a": 3.167, "c": 8.028}, "sites": [["Mg", "2g", 0, 0, 0.2175], ["Zn", "1c", 0.5, 0.5, 0], ["In", "1d", 0.5, 0.5, 0.5]], "relaxed_in": "r²SCAN", "starting_structure": "a calculated one from the Alexandria database"}, "ground_state": {"method": "r²SCAN", "program": "our DFT code", "energy_above_hull_meV_per_atom": 55, "magnetic_order": "none"}, "run_times": {"this_property": ["Our DFT code, r²SCAN single point with Bader charges (4 atoms, 2,700 k-points): 16 s on 4 vCPUs (AMD EPYC)."]}}